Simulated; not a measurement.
{"formula": "K4B10O15(OH)4", "space_group": "C2/c", "property": "surface energy and band edges", "of": {"face": "(1 0 0)", "termination": "H, with half a plane of O at 0.66 Å, B at 1.90 Å, K at 2.07 Å, half a plane of O at 2.20 Å, O at 2.83 Å and O at 3.51 Å beneath it as cut"}, "method": {"name": "r²SCAN on a slab, with HSE06 for the band edges that are marked so", "program": "dft", "known_error": "In our tests on ten faces, ionisation energies were on average 0.4 eV off in HSE06 and 0.8 in r²SCAN, and up to 1.1 and 1.7 too low (MgO), and seven faces' affinities 0.3 and 0.4 eV off on average, and up to 0.9 and 1.2; the surface energy is untested."}, "notes": ["The cut isn't flat, but goes round some atoms.", "The cut breaks 17.6 K–O (2.69 to 2.89 Å) bonds per nm², besides 4.4 H···O (1.70 Å) hydrogen bonds, for the two new faces together.", "The slab is bare and stoichiometric. A learned potential (PET-OMat) chose its cut and starting positions, from which r²SCAN relaxed it, with its middle held. A reconstruction may have been missed.", "The remaining notes are on the crystal's structure and ground state.", "The gap in r²SCAN is typically 20 to 30% too narrow, by our tests."], "values": {"surface_energy_J_per_m2": 0.4, "ionisation_energy_eV": 5.63, "electron_affinity_eV": -0.21, "ionisation_energy_hse06_eV": 6.48, "electron_affinity_hse06_eV": -0.53, "tensile_surface_stress_averaged_over_directions_N_per_m": 0.2, "outer_atoms_move_out_from_slab_middle_A": {"H": 0.18}}, "structure": {"cell": {"a": 18.021, "b": 6.852, "c": 13.239, "beta": 95.19}, "sites": [["K", "8f", 0.0611, 0.1333, 0.4326], ["K", "8f", 0.2162, 0.3907, 0.347], ["H", "8f", 0.0625, 0.3428, 0.2239], ["H", "8f", 0.1684, 0.0912, 0.8451], ["B", "8f", 0.036, 0.34, 0.83], ["B", "8f", 0.0828, 0.1569, 0.6879], ["B", "8f", 0.109, 0.3909, 0.9977], ["B", "8f", 0.1303, 0.1645, 0.1453], ["B", "8f", 0.2259, 0.4038, 0.0993], ["O", "4e", 0, 0.5392, 0.25], ["O", "8f", 0.019, 0.2063, 0.6299], ["O", "8f", 0.0731, 0.4598, 0.9104], ["O", "8f", 0.0887, 0.2327, 0.0495], ["O", "8f", 0.0939, 0.2267, 0.233], ["O", "8f", 0.0957, 0.2191, 0.7866], ["O", "8f", 0.136, 0.0474, 0.6455], ["O", "8f", 0.1739, 0.4949, 0.0317], ["O", "8f", 0.2049, 0.0123, 0.8883], ["O", "8f", 0.2089, 0.2414, 0.1503]], "relaxed_in": "r²SCAN", "starting_structure": "a measured one from the Crystallography Open Database", "slab": {"atoms": 222, "thickness_A": 26.9, "surface_cell": {"a": 6.85, "b": 13.24, "gamma": 90.0}}}, "ground_state": {"method": "r²SCAN", "program": "dft", "energy_above_hull_meV_per_atom": 0, "magnetic_order": "none"}, "notes_on_the_results": {"notes": ["The slab's lowest empty level lies 0.7 eV below the crystal's conduction band. It isn't counted as a state of the face, since it is bound by under 0.7 eV, if at all, and so probably spreads into the vacuum."]}, "run_times": {"this_property": ["The learned potential PET-OMat, first guess at the structure, which DFT may not use (74 atoms): 40 s on 4 vCPUs (AMD EPYC).", "The learned potential PET-OMat, screening and relaxations of candidate slabs, 6 runs: from 10 s (at most 128 atoms) to 19 min (at most 200 atoms, 7 faces) on 16 vCPUs, summing to 38 min.", "r²SCAN relaxation in a fixed cell, 6 runs (cell with vacuum): from 59 s (148 atoms, 4 k-points, 10 steps) to 2.1 min (148 atoms, 6 k-points, 10 steps) on 16 vCPUs, summing to 8.6 min.", "r²SCAN single point, 12 runs: from 8 s (74 atoms, 18 k-points) to 1.8 min (148 atoms, 6 k-points, cell with vacuum) on 16 vCPUs, summing to 7.2 min.", "r²SCAN single point with band energies, 5 runs: from 5 s (74 atoms, 9 k-points, bands at 1 k-point) to 2.0 min (222 atoms, 6 k-points, bands at 14 k-points, cell with vacuum) on 16 vCPUs, summing to 5.6 min.", "HSE06 single point with band energies (74 atoms, 9 k-points, bands at 1 k-point): 15 s on 32 vCPUs (AMD EPYC).", "HSE06 single point, 3 runs (148 atoms, 2 k-points, cell with vacuum): 76 s to 2.2 min each on 16 vCPUs, summing to 5.1 min.", "Together these used 17 vCPU-hours.", "These runs were for 3 cuts of its faces together."]}}